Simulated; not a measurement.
{"series": "surface segregation, as the cover changes (dopant: S; crystal: Si; face: (001)-2×1; strain: strained by +1.5% in its plane)", "what_changes": "the cover", "about": "These values are gathered from the members' own records, and the series may have further members that aren't given here. A pair of members is compared in the methods that have both. The methods disagree on it if two put it in opposite orders, each by more than any stated margin, and it's otherwise too close to tell if one is within that margin. Signs are counted likewise. A percentage is null where the mean size is within the margin. Agreement between methods doesn't show that they're right.", "quantities": [{"quantity": "the segregation energy from a deep layer to the lowest site in the outermost layer of the atoms that it replaces, with any cover left in place, in eV", "methods_and_checks": ["Plane-wave PAW DFT on slabs in the DFT code, with no zero-point terms. The structures were relaxed with r²SCAN+rVV10, and any other method is a single point on those. This sort of step missed our check against measurements. Against 6 measured segregation enthalpies on Si(001) and Ge(001), r²SCAN+rVV10 was off by 0.29 eV on average (53% of their mean size), and too low in 4. On the same structures the error was 0.30 eV (53%) in HSE06-D3(BJ), 0.26 eV (47%) in rev-vdW-DF2, 0.28 eV (51%) in RPBE. Of 9 differences over 0.3 eV between those cases, r²SCAN+rVV10 had the right sign in 8, and was off by 0.39 eV (72%) on average. The references are all one laboratory's, from growth that may not have reached equilibrium, and no compound was checked. RPBE has no dispersion term, so can put a state that dispersion binds, as it does a large adsorbed molecule, far too high. The methods' agreement is therefore also counted without it. "], "members": [{"member": "H", "note": "Its own record lists a doubt.", "r²SCAN+rVV10": -0.45, "HSE06-D3(BJ)": -0.68, "rev-vdW-DF2": -0.39, "RPBE": -0.45}, {"member": "none", "note": "Its own record lists a doubt. Its deep reference's carrier lies at the surface, so the value depends on that depth. The program warned of one of its states in HSE06-D3(BJ).", "r²SCAN+rVV10": -2.98, "HSE06-D3(BJ)": -3.18, "rev-vdW-DF2": -2.75, "RPBE": -2.83}], "agreement": {"margin": 0.03, "all methods but RPBE": {"on_each_member's_sign": {"agree": 2, "disagree": 0}, "on_each_pair's_order": {"agree": 1, "disagree": 0}}, "all methods": {"on_each_member's_sign": {"agree": 2, "disagree": 0}, "on_each_pair's_order": {"agree": 1, "disagree": 0}}, "HSE06-D3(BJ) against r²SCAN+rVV10": {"on_each_member's_sign": {"agree": 2, "disagree": 0}, "on_each_pair's_order": {"agree": 1, "disagree": 0}, "mean_difference": -0.215, "mean_absolute_difference_as_percent_of_the_mean_size": 12.5, "mean_absolute_difference_in_changes_between_members_as_percent_of_their_mean_size": 1.2}, "rev-vdW-DF2 against r²SCAN+rVV10": {"on_each_member's_sign": {"agree": 2, "disagree": 0}, "on_each_pair's_order": {"agree": 1, "disagree": 0}, "mean_difference": 0.145, "mean_absolute_difference_as_percent_of_the_mean_size": 8.5, "mean_absolute_difference_in_changes_between_members_as_percent_of_their_mean_size": 6.7}, "RPBE against r²SCAN+rVV10": {"on_each_member's_sign": {"agree": 2, "disagree": 0}, "on_each_pair's_order": {"agree": 1, "disagree": 0}, "mean_difference": 0.075, "mean_absolute_difference_as_percent_of_the_mean_size": 4.4, "mean_absolute_difference_in_changes_between_members_as_percent_of_their_mean_size": 5.9}}}, {"quantity": "the segregation energy from a deep layer to the lowest site in the second outermost layer of the atoms that it replaces, with any cover left in place, in eV", "methods_and_checks": ["Plane-wave PAW DFT on slabs in the DFT code, with no zero-point terms. The structures were relaxed with r²SCAN+rVV10, and any other method is a single point on those. This sort of step missed our check against measurements. Against 6 measured segregation enthalpies on Si(001) and Ge(001), r²SCAN+rVV10 was off by 0.29 eV on average (53% of their mean size), and too low in 4. On the same structures the error was 0.30 eV (53%) in HSE06-D3(BJ), 0.26 eV (47%) in rev-vdW-DF2, 0.28 eV (51%) in RPBE. Of 9 differences over 0.3 eV between those cases, r²SCAN+rVV10 had the right sign in 8, and was off by 0.39 eV (72%) on average. The references are all one laboratory's, from growth that may not have reached equilibrium, and no compound was checked. RPBE has no dispersion term, so can put a state that dispersion binds, as it does a large adsorbed molecule, far too high. The methods' agreement is therefore also counted without it. "], "members": [{"member": "H", "note": "Its own record lists a doubt. The program warned of one of its states in HSE06-D3(BJ).", "r²SCAN+rVV10": -0.33, "HSE06-D3(BJ)": -0.53, "rev-vdW-DF2": -0.17, "RPBE": -0.2}, {"member": "none", "note": "Its own record lists a doubt. Its deep reference's carrier lies at the surface, so the value depends on that depth. The program warned of one of its states in HSE06-D3(BJ).", "r²SCAN+rVV10": -1.12, "HSE06-D3(BJ)": -1.26, "rev-vdW-DF2": -1.07, "RPBE": -1.12}], "agreement": {"margin": 0.03, "all methods but RPBE": {"on_each_member's_sign": {"agree": 2, "disagree": 0}, "on_each_pair's_order": {"agree": 1, "disagree": 0}}, "all methods": {"on_each_member's_sign": {"agree": 2, "disagree": 0}, "on_each_pair's_order": {"agree": 1, "disagree": 0}}, "HSE06-D3(BJ) against r²SCAN+rVV10": {"on_each_member's_sign": {"agree": 2, "disagree": 0}, "on_each_pair's_order": {"agree": 1, "disagree": 0}, "mean_difference": -0.17, "mean_absolute_difference_as_percent_of_the_mean_size": 23.4, "mean_absolute_difference_in_changes_between_members_as_percent_of_their_mean_size": 7.6}, "rev-vdW-DF2 against r²SCAN+rVV10": {"on_each_member's_sign": {"agree": 2, "disagree": 0}, "on_each_pair's_order": {"agree": 1, "disagree": 0}, "mean_difference": 0.105, "mean_absolute_difference_as_percent_of_the_mean_size": 14.5, "mean_absolute_difference_in_changes_between_members_as_percent_of_their_mean_size": 13.9}, "RPBE against r²SCAN+rVV10": {"on_each_member's_sign": {"agree": 2, "disagree": 0}, "on_each_pair's_order": {"agree": 1, "disagree": 0}, "mean_difference": 0.065, "mean_absolute_difference_as_percent_of_the_mean_size": 9.0, "mean_absolute_difference_in_changes_between_members_as_percent_of_their_mean_size": 16.5}}}]}